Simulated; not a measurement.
{"formula": "SrRh6B4", "space_group": "P6/mmm", "property": "relaxed structure and formation energy", "method": {"name": "r²SCAN", "program": "dft", "known_error": "On alloys and other crystals with few anions or none in our tests, it missed measured formation enthalpies by 0.05 eV per atom and volumes by 1.5% on average. Its competing phases and elements may have used any of our builds. Put on one zero, their energies agreed within 0.13 meV per atom in nine of ten, but about one magnetic run in fifty ended in another state."}, "notes": ["A learned potential took the relaxation's first steps, and DFT finished it. No distortion of lower symmetry was looked for, except any that an order of spins or orbitals brings, so the crystal may be unstable against one.", "The hull is built from a list of measured and predicted phases of these elements, in the same method. Most of those were relaxed by a learned potential and then loosely by DFT, which in a few left the potential's cell as it was.", "In our tests the cohesive energies of 22 transition metals missed by 0.4 eV per atom on average, and a compound carries its elements' errors in proportion.", "The states at the Fermi level are averaged over about 0.1 eV.", "A label such as B1 counts that element's sites, in the structure's order.", "The formation energy is relative to fcc Sr (ferromagnetic in r²SCAN, unlike the real metal; the moments lower that metal by about 8 meV per Sr atom), fcc Rh and α-rhombohedral B.", "Our list of phases has no other structure of this formula, so none was compared."], "values": {"formation_energy_eV_per_atom": -0.467, "energy_above_hull_meV_per_atom": 57, "cohesive_energy_eV_per_atom": 5.85, "band_gap_eV": 0.0, "states_at_fermi_level_per_eV_per_atom": 0.28, "unenhanced_sommerfeld_coefficient_mJ_per_K2_per_mol_of_atoms": 0.66, "density_g_per_cm3": 8.04, "volume_Å3_per_atom": 14.06, "magnetic_order": "none", "dimensions_of_bonding": 3, "is_polar": false, "nearest_neighbours_Å": {"Rh–B": 2.14, "Sr–Rh": 3.16}, "neighbours": {"Sr": "12 Rh at 3.16 Å and 6 B at 3.26 Å", "Rh": "4 B (2 at 2.14 and 2 at 2.16 Å), 6 Rh (1 at 2.77 and 5 at 2.83 Å) and 2 Sr at 3.16 Å", "B1": "6 Rh at 2.16 Å and 3 Sr at 3.26 Å", "B2": "6 Rh at 2.14 Å"}, "lowest_mixture_of_other_formulas": [{"formula": "Sr2Rh9B6", "space_group": "P6/mmm", "share_of_atoms": 0.773, "formation_energy_eV_per_atom": -0.567, "structure_is_by_analogy": true}, {"formula": "Rh3B2", "space_group": "P6_3/mmc", "share_of_atoms": 0.227, "formation_energy_eV_per_atom": -0.376, "structure_is_from": "our own calculations"}], "energy_above_that_mixture_meV_per_atom": 57}, "structure": {"cell": {"a": 5.651, "c": 5.591}, "sites": [["Sr", "1a", 0, 0, 0], ["Rh", "6i", 0.5, 0, 0.2527], ["B", "2c", "1/3", "2/3", 0], ["B", "2d", "1/3", "2/3", 0.5]], "relaxed_in": "r²SCAN", "before_relaxation": {"source": "a calculated one, made by putting other elements into a structure from the Materials Project or the Crystallography Open Database and relaxing it with the learned potential PET-OMat", "space_group": "P6/mmm", "cell": {"a": 5.683, "c": 5.621}, "sites": [["Sr", "1a", 0, 0, 0], ["Rh", "6i", 0.5, 0, 0.2528], ["B", "2c", "1/3", "2/3", 0], ["B", "2d", "1/3", "2/3", 0.5]]}}, "notes_on_the_results": {"notes": ["No lower state came from starting with parallel spins."]}, "run_times": {"relaxation_and_ground_state": ["The learned potential PET-MAD, first guess at the structure, which DFT may not use (11 atoms): 7 s on 4 vCPUs (AMD EPYC).", "r²SCAN single point, 5 runs (11 atoms): from 6 s (7×7×7 k-mesh, light settings) to 13 s (9×9×9 k-mesh) on 4 vCPUs (AMD EPYC), summing to 52 s.", "r²SCAN relaxation, 2 runs (11 atoms): 7 s (9×9×9 k-mesh, 4 steps) and 9 s (7×7×7 k-mesh, 5 steps) on 16 vCPUs (AMD EPYC).", "r²SCAN single point with band energies (11 atoms, 7×7×7 k-mesh, bands at 133 k-points): 10 s on 16 vCPUs (AMD EPYC).", "Together these used 11 vCPU-minutes."]}}